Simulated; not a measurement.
{"material": "amorphous Zr₀.₇Sr₀.₃O₁.₇ on 4H-SiC", "family": "amorphous insulators on GaN and silicon carbide", "design": {"channel": "4H-SiC", "host": "Zr", "guest": "Sr", "share": 0.3, "nitrogen": 0}, "what": "one periodic stack of amorphous Zr₀.₇Sr₀.₃O₁.₇ and 4H-SiC(0001), with two interfaces", "formula": "Sr10Zr24C120H24O70Si120", "method": "Quenched from the melt with the learned potential PET-MAD, and partly relaxed in r²SCAN with the channel's inner planes held. The barriers use this stack's line-up, HSE06 edges for the channel, and dielectric-dependent PBE0 edges for the vibrating glass. The channel is two mirrored halves, whose backs are capped with hydrogen and face each other across a gap.", "check_against_measurements": {"summary": "Barriers for holes were compared with 18 photoemission values from three groups, mostly of simple oxides on GaN. A change of insulator within one group's values was 0.63 eV off, against 1.03 eV for predicting no change, but among the metal oxides alone it was hardly better than predicting no change. Barriers for electrons failed the same check (1.6 eV off, no better than no change), and oxynitrides, the interface's own dipole and the other properties are unchecked.", "properties": {"barrier for holes": {"bar": "missed, with an error in a change of 0.63 eV, where 0.5 was allowed and predicting no change gives 1.03", "least_change_taken_as_resolved": "0.65 eV"}}, "failed": {"barrier for electrons": "an error in a change of 1.63 eV, against a bar of 0.50 and 1.60 for predicting no change"}}, "known_limit": "Against 12 measured cases on GaN and SiC, ten of this method's conduction edges were within about 0.8 eV, as often high as low. MgO's was about 3 eV too low, and that of an oxide of Al and Ti 1.5 eV too high. So a change in the barrier for electrons between insulators was no better than predicting none.", "caveats": ["By our own rule, a cell is partly crystallised if its cations' strongest Bragg peak is over half a perfect crystal's. Glassy ones have 0.15 to 0.4 of it, and some lie between.", "The hybrid's gaps of these glasses can miss those of real films by about 2 eV either way. Silica's is 9.9 eV against a measured 8.9 (Afanas'ev and Stesmans, 2000), and MgO's barriers on GaN are 2.3 eV for holes and 0.1 for electrons, against a measured 1.2 and 2.8 (Supardan and colleagues, 2019)."], "quench_ps": 13.8, "partly_crystallised": false, "strongest_bragg_peak_of_the_cations": 0.463, "barriers_ev": {"electrons": 0.776, "holes": 1.897}, "r2scan_gap_at_one_k_point_ev": 1.886, "largest_force_left_ev_angstrom": 0.112, "structure_from_learned_potential": {"lattice_angstrom": [[9.228, 5.328, 0.0], [-9.228, 5.328, 0.0], [0.0, 0.0, 45.123]], "sites_fractional": [["Si", 0.9964, 0.502, 0.6079], ["Si", 0.1664, 0.8376, 0.607], ["Si", 0.9977, 0.0007, 0.6091], ["Si", 0.1653, 0.3345, 0.6088], ["Si", 0.3322, 0.6686, 0.6076], ["Si", 0.336, 0.1706, 0.6074], ["Si", 0.4985, 0.5041, 0.6077], ["Si", 0.6666, 0.839, 0.6055], ["Si", 0.4977, 0.0024, 0.6061], ["Si", 0.6652, 0.3363, 0.6058], ["Si", 0.8307, 0.6702, 0.6078], ["Si", 0.8331, 0.1703, 0.6077], ["C", 0.1652, 0.6686, 0.5943], ["C", 0.3332, 0.0039, 0.5928], ["C", 0.1659, 0.1671, 0.595], ["C", 0.3311, 0.5009, 0.5941], ["C", 0.498, 0.8355, 0.593], ["C", 0.4992, 0.3376, 0.5933], ["C", 0.6645, 0.6696, 0.5934], ["C", 0.8353, 0.0051, 0.5934], ["C", 0.6665, 0.169, 0.5933], ["C", 0.8316, 0.5038, 0.5934], ["C", 0.9982, 0.8358, 0.594], ["C", 0.9998, 0.3359, 0.594], ["Si", 0.1662, 0.6667, 0.552], ["Si", 0.3332, 0.0008, 0.5513], ["Si", 0.1662, 0.1664, 0.5523], ["Si", 0.3327, 0.4999, 0.5519], ["Si", 0.4993, 0.8334, 0.5513], ["Si", 0.4996, 0.3341, 0.5514], ["Si", 0.6661, 0.6668, 0.5515], ["Si", 0.8343, 0.0013, 0.5515], ["Si", 0.6669, 0.167, 0.5514], ["Si", 0.8332, 0.501, 0.5516], ["Si", 0.9995, 0.834, 0.5519], ["Si", 0.0001, 0.3337, 0.5519], ["C", 0.1667, 0.5, 0.5377], ["C", 0.3333, 0.8333, 0.5377], ["C", 0.1667, 1.0, 0.5377], ["C", 0.3333, 0.3333, 0.5377], ["C", 0.5, 0.6667, 0.5377], ["C", 0.5, 0.1667, 0.5377], ["C", 0.6667, 0.5, 0.5377], ["C", 0.8333, 0.8333, 0.5377], ["C", 0.6667, 1.0, 0.5377], ["C", 0.8333, 0.3333, 0.5377], ["C", 0.0, 0.6667, 0.5377], ["C", 0.0, 0.1667, 0.5377], ["Si", 0.1667, 0.5, 0.4957], ["Si", 0.3333, 0.8333, 0.4957], ["Si", 0.1667, 1.0, 0.4957], ["Si", 0.3333, 0.3333, 0.4957], ["Si", 0.5, 0.6667, 0.4957], ["Si", 0.5, 0.1667, 0.4957], ["Si", 0.6667, 0.5, 0.4957], ["Si", 0.8333, 0.8333, 0.4957], ["Si", 0.6667, 1.0, 0.4957], ["Si", 0.8333, 0.3333, 0.4957], ["Si", 0.0, 0.6667, 0.4957], ["Si", 0.0, 0.1667, 0.4957], ["C", 0.1667, 0.6667, 0.4817], ["C", 0.3333, 0.0, 0.4817], ["C", 0.1667, 0.1667, 0.4817], ["C", 0.3333, 0.5, 0.4817], ["C", 0.5, 0.8333, 0.4817], ["C", 0.5, 0.3333, 0.4817], ["C", 0.6667, 0.6667, 0.4817], ["C", 0.8333, 0.0, 0.4817], ["C", 0.6667, 0.1667, 0.4817], ["C", 0.8333, 0.5, 0.4817], ["C", 0.0, 0.8333, 0.4817], ["C", 0.0, 0.3333, 0.4817], ["Si", 0.1667, 0.6667, 0.4399], ["Si", 0.3333, 0.0, 0.4399], ["Si", 0.1667, 0.1667, 0.4399], ["Si", 0.3333, 0.5, 0.4399], ["Si", 0.5, 0.8333, 0.4399], ["Si", 0.5, 0.3333, 0.4399], ["Si", 0.6667, 0.6667, 0.4399], ["Si", 0.8333, 0.0, 0.4399], ["Si", 0.6667, 0.1667, 0.4399], ["Si", 0.8333, 0.5, 0.4399], ["Si", 0.0, 0.8333, 0.4399], ["Si", 0.0, 0.3333, 0.4399], ["C", 1.0, 0.5, 0.4261], ["C", 0.1667, 0.8333, 0.4261], ["C", 0.0, 0.0, 0.4261], ["C", 0.1667, 0.3333, 0.4261], ["C", 0.3333, 0.6667, 0.4261], ["C", 0.3333, 0.1667, 0.4261], ["C", 0.5, 0.5, 0.4261], ["C", 0.6667, 0.8333, 0.4261], ["C", 0.5, 1.0, 0.4261], ["C", 0.6667, 0.3333, 0.4261], ["C", 0.8333, 0.6667, 0.4261], ["C", 0.8333, 0.1667, 0.4261], ["Si", 1.0, 0.5, 0.3841], ["Si", 0.1667, 0.8333, 0.3841], ["Si", 0.0, 0.0, 0.3841], ["Si", 0.1667, 0.3333, 0.3841], ["Si", 0.3333, 0.6667, 0.3841], ["Si", 0.3333, 0.1667, 0.3841], ["Si", 0.5, 0.5, 0.3841], ["Si", 0.6667, 0.8333, 0.3841], ["Si", 0.5, 1.0, 0.3841], ["Si", 0.6667, 0.3333, 0.3841], ["Si", 0.8333, 0.6667, 0.3841], ["Si", 0.8333, 0.1667, 0.3841], ["C", 0.1667, 0.6667, 0.3701], ["C", 0.3333, 0.0, 0.3701], ["C", 0.1667, 0.1667, 0.3701], ["C", 0.3333, 0.5, 0.3701], ["C", 0.5, 0.8333, 0.3701], ["C", 0.5, 0.3333, 0.3701], ["C", 0.6667, 0.6667, 0.3701], ["C", 0.8333, 0.0, 0.3701], ["C", 0.6667, 0.1667, 0.3701], ["C", 0.8333, 0.5, 0.3701], ["C", 0.0, 0.8333, 0.3701], ["C", 0.0, 0.3333, 0.3701], ["H", 0.1667, 0.6667, 0.3464], ["H", 0.3333, 0.0, 0.3464], ["H", 0.1667, 0.1667, 0.3464], ["H", 0.3333, 0.5, 0.3464], ["H", 0.5, 0.8333, 0.3464], ["H", 0.5, 0.3333, 0.3464], ["H", 0.6667, 0.6667, 0.3464], ["H", 0.8333, 0.0, 0.3464], ["H", 0.6667, 0.1667, 0.3464], ["H", 0.8333, 0.5, 0.3464], ["H", 0.0, 0.8333, 0.3464], ["H", 0.0, 0.3333, 0.3464], ["Si", 0.0048, 0.5053, 0.0008], ["Si", 0.1696, 0.837, 0.0094], ["Si", 0.9978, 0.003, 0.9964], ["Si", 0.1654, 0.3366, 0.9987], ["Si", 0.3382, 0.6723, 0.9989], ["Si", 0.3228, 0.1576, 0.9984], ["Si", 0.4947, 0.4991, 0.9977], ["Si", 0.6664, 0.8412, 0.9976], ["Si", 0.5023, 0.0045, 0.0001], ["Si", 0.6673, 0.338, 0.9991], ["Si", 0.8395, 0.6685, 0.0001], ["Si", 0.8351, 0.1793, 0.9981], ["C", 0.171, 0.6696, 0.0146], ["C", 0.3367, 0.0029, 0.0156], ["C", 0.163, 0.1679, 0.0127], ["C", 0.333, 0.5035, 0.0132], ["C", 0.501, 0.8369, 0.0138], ["C", 0.4956, 0.3315, 0.0118], ["C", 0.6673, 0.6693, 0.0115], ["C", 0.8337, 0.0066, 0.0118], ["C", 0.6668, 0.1717, 0.0136], ["C", 0.8349, 0.5011, 0.0144], ["C", 0.0022, 0.8393, 0.0144], ["C", 0.0021, 0.3383, 0.0142], ["Si", 0.1677, 0.6661, 0.0569], ["Si", 0.3348, 0.0015, 0.0571], ["Si", 0.1656, 0.1672, 0.0549], ["Si", 0.3336, 0.5005, 0.0552], ["Si", 0.5008, 0.8337, 0.0555], ["Si", 0.499, 0.3332, 0.0547], ["Si", 0.6662, 0.6669, 0.0545], ["Si", 0.8336, 0.0017, 0.0545], ["Si", 0.6672, 0.1677, 0.0554], ["Si", 0.8328, 0.4992, 0.0559], ["Si", 0.9996, 0.8349, 0.0566], ["Si", 1.0, 0.3334, 0.0556], ["C", 0.1667, 0.5, 0.0696], ["C", 0.3333, 0.8333, 0.0696], ["C", 0.1667, 1.0, 0.0696], ["C", 0.3333, 0.3333, 0.0696], ["C", 0.5, 0.6667, 0.0696], ["C", 0.5, 0.1667, 0.0696], ["C", 0.6667, 0.5, 0.0696], ["C", 0.8333, 0.8333, 0.0696], ["C", 0.6667, 1.0, 0.0696], ["C", 0.8333, 0.3333, 0.0696], ["C", 0.0, 0.6667, 0.0696], ["C", 0.0, 0.1667, 0.0696], ["Si", 0.1667, 0.5, 0.1116], ["Si", 0.3333, 0.8333, 0.1116], ["Si", 0.1667, 1.0, 0.1116], ["Si", 0.3333, 0.3333, 0.1116], ["Si", 0.5, 0.6667, 0.1116], ["Si", 0.5, 0.1667, 0.1116], ["Si", 0.6667, 0.5, 0.1116], ["Si", 0.8333, 0.8333, 0.1116], ["Si", 0.6667, 1.0, 0.1116], ["Si", 0.8333, 0.3333, 0.1116], ["Si", 0.0, 0.6667, 0.1116], ["Si", 0.0, 0.1667, 0.1116], ["C", 0.1667, 0.6667, 0.1256], ["C", 0.3333, 0.0, 0.1256], ["C", 0.1667, 0.1667, 0.1256], ["C", 0.3333, 0.5, 0.1256], ["C", 0.5, 0.8333, 0.1256], ["C", 0.5, 0.3333, 0.1256], ["C", 0.6667, 0.6667, 0.1256], ["C", 0.8333, 0.0, 0.1256], ["C", 0.6667, 0.1667, 0.1256], ["C", 0.8333, 0.5, 0.1256], ["C", 0.0, 0.8333, 0.1256], ["C", 0.0, 0.3333, 0.1256], ["Si", 0.1667, 0.6667, 0.1674], ["Si", 0.3333, 0.0, 0.1674], ["Si", 0.1667, 0.1667, 0.1674], ["Si", 0.3333, 0.5, 0.1674], ["Si", 0.5, 0.8333, 0.1674], ["Si", 0.5, 0.3333, 0.1674], ["Si", 0.6667, 0.6667, 0.1674], ["Si", 0.8333, 0.0, 0.1674], ["Si", 0.6667, 0.1667, 0.1674], ["Si", 0.8333, 0.5, 0.1674], ["Si", 0.0, 0.8333, 0.1674], ["Si", 0.0, 0.3333, 0.1674], ["C", 1.0, 0.5, 0.1812], ["C", 0.1667, 0.8333, 0.1812], ["C", 0.0, 0.0, 0.1812], ["C", 0.1667, 0.3333, 0.1812], ["C", 0.3333, 0.6667, 0.1812], ["C", 0.3333, 0.1667, 0.1812], ["C", 0.5, 0.5, 0.1812], ["C", 0.6667, 0.8333, 0.1812], ["C", 0.5, 1.0, 0.1812], ["C", 0.6667, 0.3333, 0.1812], ["C", 0.8333, 0.6667, 0.1812], ["C", 0.8333, 0.1667, 0.1812], ["Si", 1.0, 0.5, 0.2232], ["Si", 0.1667, 0.8333, 0.2232], ["Si", 0.0, 0.0, 0.2232], ["Si", 0.1667, 0.3333, 0.2232], ["Si", 0.3333, 0.6667, 0.2232], ["Si", 0.3333, 0.1667, 0.2232], ["Si", 0.5, 0.5, 0.2232], ["Si", 0.6667, 0.8333, 0.2232], ["Si", 0.5, 1.0, 0.2232], ["Si", 0.6667, 0.3333, 0.2232], ["Si", 0.8333, 0.6667, 0.2232], ["Si", 0.8333, 0.1667, 0.2232], ["C", 0.1667, 0.6667, 0.2372], ["C", 0.3333, 0.0, 0.2372], ["C", 0.1667, 0.1667, 0.2372], ["C", 0.3333, 0.5, 0.2372], ["C", 0.5, 0.8333, 0.2372], ["C", 0.5, 0.3333, 0.2372], ["C", 0.6667, 0.6667, 0.2372], ["C", 0.8333, 0.0, 0.2372], ["C", 0.6667, 0.1667, 0.2372], ["C", 0.8333, 0.5, 0.2372], ["C", 0.0, 0.8333, 0.2372], ["C", 0.0, 0.3333, 0.2372], ["H", 0.1667, 0.6667, 0.2609], ["H", 0.3333, 0.0, 0.2609], ["H", 0.1667, 0.1667, 0.2609], ["H", 0.3333, 0.5, 0.2609], ["H", 0.5, 0.8333, 0.2609], ["H", 0.5, 0.3333, 0.2609], ["H", 0.6667, 0.6667, 0.2609], ["H", 0.8333, 0.0, 0.2609], ["H", 0.6667, 0.1667, 0.2609], ["H", 0.8333, 0.5, 0.2609], ["H", 0.0, 0.8333, 0.2609], ["H", 0.0, 0.3333, 0.2609], ["O", 0.7178, 0.4369, 0.6965], ["O", 0.6049, 0.3754, 0.884], ["Sr", 0.9798, 0.66, 0.8034], ["Zr", 0.5178, 0.3564, 0.6731], ["O", 0.0391, 0.4434, 0.7855], ["Zr", 0.6161, 0.8064, 0.8709], ["O", 0.4784, 0.4907, 0.9614], ["O", 0.4522, 0.6825, 0.9057], ["O", 0.7667, 0.4236, 0.7777], ["O", 0.697, 0.5419, 0.8261], ["O", 0.346, 0.1842, 0.7692], ["O", 0.7693, 0.6861, 0.7722], ["O", 0.0099, 0.6019, 0.7386], ["O", 0.6598, 0.3344, 0.6425], ["Zr", 0.6183, 0.9692, 0.6743], ["O", 0.1635, 0.3451, 0.9627], ["O", 0.6734, 0.8547, 0.6417], ["O", 0.9911, 0.3409, 0.6945], ["O", 0.6057, 0.8357, 0.7823], ["O", 0.2153, 0.3875, 0.7548], ["Zr", 0.5644, 0.3746, 0.7945], ["Sr", 0.1061, 0.8374, 0.9408], ["O", 0.1187, 0.486, 0.9039], ["Zr", 0.2303, 0.7784, 0.7268], ["Zr", 0.8619, 0.4187, 0.9367], ["O", 0.2829, 0.9049, 0.8213], ["O", 0.675, 0.1583, 0.6918], ["O", 0.1632, 0.8885, 0.7038], ["Sr", 0.258, 0.719, 0.8648], ["O", 0.9767, 0.5767, 0.8552], ["Zr", 0.4636, 0.899, 0.8002], ["O", 0.2955, 0.111, 0.9642], ["O", 0.5778, 0.7585, 0.6912], ["O", 0.841, 0.2151, 0.9628], ["O", 0.8221, 0.6825, 0.6438], ["Zr", 0.2424, 0.4802, 0.8003], ["Zr", 0.3202, 0.2935, 0.7343], ["O", 0.4155, 0.9016, 0.6966], ["O", 0.0347, 0.934, 0.8027], ["O", 0.4609, 0.228, 0.8255], ["Zr", 0.3115, 0.9925, 0.6729], ["O", 0.738, 0.7128, 0.8841], ["Sr", 0.389, 0.3859, 0.8579], ["Sr", 0.4576, 0.2805, 0.9319], ["O", 0.9067, 0.1247, 0.7953], ["O", 0.447, 0.4816, 0.7965], ["Zr", 0.0209, 0.1788, 0.6762], ["O", 0.4101, 0.4381, 0.6987], ["Zr", 0.0461, 0.4204, 0.739], ["Zr", 0.781, 0.5536, 0.8715], ["Zr", 0.9858, 0.3689, 0.8671], ["O", 0.311, 0.3582, 0.9073], ["Zr", 0.4801, 0.8641, 0.9322], ["Zr", 0.276, 0.4907, 0.9295], ["Sr", 0.5537, 0.1443, 0.7377], ["O", 0.5577, 0.4105, 0.746], ["Zr", 0.8262, 0.35, 0.6728], ["O", 0.8197, 0.7359, 0.7125], ["Sr", 0.8397, 0.9401, 0.7516], ["O", 0.6541, 0.8494, 0.9615], ["O", 0.0259, 0.5257, 0.9649], ["O", 0.4935, 0.6443, 0.843], ["O", 0.5256, 0.909, 0.8438], ["O", 0.3475, 0.8994, 0.7593], ["O", 0.1778, 0.8566, 0.6426], ["O", 0.1599, 0.3234, 0.6452], ["O", 0.3084, 0.6798, 0.7984], ["O", 0.2462, 0.5998, 0.7126], ["Sr", 0.6064, 0.1488, 0.8667], ["O", 0.679, 0.3543, 0.9623], ["O", 0.3241, 0.874, 0.9102], ["O", 0.9571, 0.1607, 0.867], ["O", 0.8766, 0.5827, 0.9127], ["O", 0.3557, 0.1777, 0.6444], ["O", 0.8526, 0.2518, 0.7463], ["O", 0.4942, 0.0032, 0.9644], ["O", 0.3395, 0.6794, 0.9622], ["O", 0.8282, 0.1724, 0.6447], ["O", 0.8267, 0.0025, 0.6922], ["O", 0.4043, 0.1865, 0.7008], ["Zr", 0.7997, 0.8094, 0.6738], ["Zr", 0.9645, 0.0547, 0.8295], ["O", 0.8187, 0.2958, 0.8363], ["O", 0.771, 0.8624, 0.8356], ["O", 0.4925, 0.0007, 0.6427], ["O", 0.9877, 0.9843, 0.9607], ["Zr", 0.8215, 0.261, 0.7923], ["Sr", 0.9017, 0.1064, 0.9247], ["Sr", 0.6899, 0.671, 0.936], ["O", 0.9844, 0.9979, 0.6464], ["O", 0.1865, 0.179, 0.831], ["O", 0.6483, 0.9651, 0.9023], ["O", 0.133, 0.176, 0.7104], ["Zr", 0.7732, 0.5603, 0.7388], ["O", 0.3397, 0.6674, 0.6438], ["O", 0.4957, 0.5013, 0.6446], ["O", 0.8295, 0.2922, 0.9012], ["Zr", 0.3829, 0.599, 0.6813], ["Zr", 0.255, 0.0653, 0.8071], ["Zr", 0.6337, 0.6946, 0.8074], ["O", 0.9729, 0.4892, 0.6435], ["O", 0.6035, 0.1165, 0.7893], ["O", 0.1741, 0.4472, 0.8422], ["O", 0.8694, 0.675, 0.9654]]}, "structure_after_r2scan": {"lattice_angstrom": [[9.228, 5.328, 0.0], [-9.228, 5.328, 0.0], [0.0, 0.0, 45.123]], "sites_fractional": [["Si", 0.9951, 0.4972, 0.6082], ["Si", 0.1647, 0.8327, 0.6069], ["Si", 0.9963, 0.996, 0.6086], ["Si", 0.1645, 0.3309, 0.6089], ["Si", 0.3318, 0.6648, 0.6079], ["Si", 0.3341, 0.1654, 0.6075], ["Si", 0.4973, 0.4996, 0.6078], ["Si", 0.6656, 0.8341, 0.6056], ["Si", 0.4963, 0.9977, 0.6063], ["Si", 0.6643, 0.3319, 0.6058], ["Si", 0.8301, 0.6657, 0.6075], ["Si", 0.8318, 0.1656, 0.6074], ["C", 0.1642, 0.6644, 0.5945], ["C", 0.3318, 0.9996, 0.5928], ["C", 0.165, 0.1639, 0.595], ["C", 0.3304, 0.4975, 0.5942], ["C", 0.4975, 0.8319, 0.5931], ["C", 0.4981, 0.3335, 0.5934], ["C", 0.6636, 0.6654, 0.5934], ["C", 0.8337, 0.0006, 0.5933], ["C", 0.6651, 0.1649, 0.5933], ["C", 0.8309, 0.4997, 0.5934], ["C", 0.9974, 0.8318, 0.5938], ["C", 0.9991, 0.3321, 0.5941], ["Si", 0.166, 0.6658, 0.5521], ["Si", 0.3331, 0.0001, 0.5513], ["Si", 0.1661, 0.1658, 0.5523], ["Si", 0.3325, 0.4993, 0.552], ["Si", 0.4992, 0.8328, 0.5514], ["Si", 0.4994, 0.3335, 0.5515], ["Si", 0.6658, 0.666, 0.5516], ["Si", 0.834, 0.0006, 0.5515], ["Si", 0.6666, 0.1662, 0.5514], ["Si", 0.8331, 0.5003, 0.5516], ["Si", 0.9994, 0.8332, 0.5518], ["Si", 0.0001, 0.3331, 0.552], ["C", 0.1667, 0.5, 0.5377], ["C", 0.3333, 0.8333, 0.5377], ["C", 0.1667, 1.0, 0.5377], ["C", 0.3333, 0.3333, 0.5377], ["C", 0.5, 0.6667, 0.5377], ["C", 0.5, 0.1667, 0.5377], ["C", 0.6667, 0.5, 0.5377], ["C", 0.8333, 0.8333, 0.5377], ["C", 0.6667, 1.0, 0.5377], ["C", 0.8333, 0.3333, 0.5377], ["C", 0.0, 0.6667, 0.5377], ["C", 0.0, 0.1667, 0.5377], ["Si", 0.1667, 0.5, 0.4957], ["Si", 0.3333, 0.8333, 0.4957], ["Si", 0.1667, 1.0, 0.4957], ["Si", 0.3333, 0.3333, 0.4957], ["Si", 0.5, 0.6667, 0.4957], ["Si", 0.5, 0.1667, 0.4957], ["Si", 0.6667, 0.5, 0.4957], ["Si", 0.8333, 0.8333, 0.4957], ["Si", 0.6667, 1.0, 0.4957], ["Si", 0.8333, 0.3333, 0.4957], ["Si", 0.0, 0.6667, 0.4957], ["Si", 0.0, 0.1667, 0.4957], ["C", 0.1667, 0.6667, 0.4817], ["C", 0.3333, 0.0, 0.4817], ["C", 0.1667, 0.1667, 0.4817], ["C", 0.3333, 0.5, 0.4817], ["C", 0.5, 0.8333, 0.4817], ["C", 0.5, 0.3333, 0.4817], ["C", 0.6667, 0.6667, 0.4817], ["C", 0.8333, 0.0, 0.4817], ["C", 0.6667, 0.1667, 0.4817], ["C", 0.8333, 0.5, 0.4817], ["C", 0.0, 0.8333, 0.4817], ["C", 0.0, 0.3333, 0.4817], ["Si", 0.1667, 0.6667, 0.4399], ["Si", 0.3333, 0.0, 0.4399], ["Si", 0.1667, 0.1667, 0.4399], ["Si", 0.3333, 0.5, 0.4399], ["Si", 0.5, 0.8333, 0.4399], ["Si", 0.5, 0.3333, 0.4399], ["Si", 0.6667, 0.6667, 0.4399], ["Si", 0.8333, 0.0, 0.4399], ["Si", 0.6667, 0.1667, 0.4399], ["Si", 0.8333, 0.5, 0.4399], ["Si", 0.0, 0.8333, 0.4399], ["Si", 0.0, 0.3333, 0.4399], ["C", 1.0, 0.5, 0.4261], ["C", 0.1667, 0.8333, 0.4261], ["C", 0.0, 0.0, 0.4261], ["C", 0.1667, 0.3333, 0.4261], ["C", 0.3333, 0.6667, 0.4261], ["C", 0.3333, 0.1667, 0.4261], ["C", 0.5, 0.5, 0.4261], ["C", 0.6667, 0.8333, 0.4261], ["C", 0.5, 1.0, 0.4261], ["C", 0.6667, 0.3333, 0.4261], ["C", 0.8333, 0.6667, 0.4261], ["C", 0.8333, 0.1667, 0.4261], ["Si", 1.0, 0.5, 0.3841], ["Si", 0.1667, 0.8333, 0.3841], ["Si", 0.0, 0.0, 0.3841], ["Si", 0.1667, 0.3333, 0.3841], ["Si", 0.3333, 0.6667, 0.3841], ["Si", 0.3333, 0.1667, 0.3841], ["Si", 0.5, 0.5, 0.3841], ["Si", 0.6667, 0.8333, 0.3841], ["Si", 0.5, 1.0, 0.3841], ["Si", 0.6667, 0.3333, 0.3841], ["Si", 0.8333, 0.6667, 0.3841], ["Si", 0.8333, 0.1667, 0.3841], ["C", 0.1667, 0.6667, 0.3701], ["C", 0.3333, 0.0, 0.3701], ["C", 0.1667, 0.1667, 0.3701], ["C", 0.3333, 0.5, 0.3701], ["C", 0.5, 0.8333, 0.3701], ["C", 0.5, 0.3333, 0.3701], ["C", 0.6667, 0.6667, 0.3701], ["C", 0.8333, 0.0, 0.3701], ["C", 0.6667, 0.1667, 0.3701], ["C", 0.8333, 0.5, 0.3701], ["C", 0.0, 0.8333, 0.3701], ["C", 0.0, 0.3333, 0.3701], ["H", 0.1667, 0.6667, 0.3464], ["H", 0.3333, 0.0, 0.3464], ["H", 0.1667, 0.1667, 0.3464], ["H", 0.3333, 0.5, 0.3464], ["H", 0.5, 0.8333, 0.3464], ["H", 0.5, 0.3333, 0.3464], ["H", 0.6667, 0.6667, 0.3464], ["H", 0.8333, 0.0, 0.3464], ["H", 0.6667, 0.1667, 0.3464], ["H", 0.8333, 0.5, 0.3464], ["H", 0.0, 0.8333, 0.3464], ["H", 0.0, 0.3333, 0.3464], ["Si", 0.003, 0.5015, 0.0007], ["Si", 0.1692, 0.8343, 0.0114], ["Si", 1.0, 0.003, 0.9975], ["Si", 0.1655, 0.3332, 0.9998], ["Si", 0.3377, 0.6675, 0.999], ["Si", 0.3255, 0.1582, 0.999], ["Si", 0.4953, 0.4958, 0.9977], ["Si", 0.667, 0.8369, 0.9973], ["Si", 0.5015, 0.9993, 0.9996], ["Si", 0.6704, 0.3357, 0.9991], ["Si", 0.844, 0.669, 0.9998], ["Si", 0.8355, 0.174, 0.9986], ["C", 0.1707, 0.6672, 0.0143], ["C", 0.337, 0.0005, 0.0153], ["C", 0.1652, 0.1664, 0.0135], ["C", 0.3337, 0.5007, 0.0135], ["C", 0.5013, 0.8332, 0.0135], ["C", 0.4981, 0.3299, 0.0119], ["C", 0.6689, 0.6668, 0.011], ["C", 0.8336, 0.0029, 0.012], ["C", 0.6666, 0.1675, 0.0132], ["C", 0.8358, 0.5004, 0.0144], ["C", 0.0035, 0.8386, 0.015], ["C", 0.0014, 0.3351, 0.0144], ["Si", 0.1675, 0.6655, 0.057], ["Si", 0.3351, 0.0013, 0.0572], ["Si", 0.1659, 0.1669, 0.0552], ["Si", 0.3341, 0.5003, 0.0552], ["Si", 0.501, 0.833, 0.0553], ["Si", 0.4993, 0.3329, 0.0546], ["Si", 0.6664, 0.6661, 0.0543], ["Si", 0.8334, 0.0011, 0.0545], ["Si", 0.667, 0.1666, 0.0552], ["Si", 0.8328, 0.499, 0.0557], ["Si", 0.9996, 0.8348, 0.057], ["Si", 0.9994, 0.3327, 0.0556], ["C", 0.1667, 0.5, 0.0696], ["C", 0.3333, 0.8333, 0.0696], ["C", 0.1667, 1.0, 0.0696], ["C", 0.3333, 0.3333, 0.0696], ["C", 0.5, 0.6667, 0.0696], ["C", 0.5, 0.1667, 0.0696], ["C", 0.6667, 0.5, 0.0696], ["C", 0.8333, 0.8333, 0.0696], ["C", 0.6667, 1.0, 0.0696], ["C", 0.8333, 0.3333, 0.0696], ["C", 0.0, 0.6667, 0.0696], ["C", 0.0, 0.1667, 0.0696], ["Si", 0.1667, 0.5, 0.1116], ["Si", 0.3333, 0.8333, 0.1116], ["Si", 0.1667, 1.0, 0.1116], ["Si", 0.3333, 0.3333, 0.1116], ["Si", 0.5, 0.6667, 0.1116], ["Si", 0.5, 0.1667, 0.1116], ["Si", 0.6667, 0.5, 0.1116], ["Si", 0.8333, 0.8333, 0.1116], ["Si", 0.6667, 1.0, 0.1116], ["Si", 0.8333, 0.3333, 0.1116], ["Si", 0.0, 0.6667, 0.1116], ["Si", 0.0, 0.1667, 0.1116], ["C", 0.1667, 0.6667, 0.1256], ["C", 0.3333, 0.0, 0.1256], ["C", 0.1667, 0.1667, 0.1256], ["C", 0.3333, 0.5, 0.1256], ["C", 0.5, 0.8333, 0.1256], ["C", 0.5, 0.3333, 0.1256], ["C", 0.6667, 0.6667, 0.1256], ["C", 0.8333, 0.0, 0.1256], ["C", 0.6667, 0.1667, 0.1256], ["C", 0.8333, 0.5, 0.1256], ["C", 0.0, 0.8333, 0.1256], ["C", 0.0, 0.3333, 0.1256], ["Si", 0.1667, 0.6667, 0.1674], ["Si", 0.3333, 0.0, 0.1674], ["Si", 0.1667, 0.1667, 0.1674], ["Si", 0.3333, 0.5, 0.1674], ["Si", 0.5, 0.8333, 0.1674], ["Si", 0.5, 0.3333, 0.1674], ["Si", 0.6667, 0.6667, 0.1674], ["Si", 0.8333, 0.0, 0.1674], ["Si", 0.6667, 0.1667, 0.1674], ["Si", 0.8333, 0.5, 0.1674], ["Si", 0.0, 0.8333, 0.1674], ["Si", 0.0, 0.3333, 0.1674], ["C", 1.0, 0.5, 0.1812], ["C", 0.1667, 0.8333, 0.1812], ["C", 0.0, 0.0, 0.1812], ["C", 0.1667, 0.3333, 0.1812], ["C", 0.3333, 0.6667, 0.1812], ["C", 0.3333, 0.1667, 0.1812], ["C", 0.5, 0.5, 0.1812], ["C", 0.6667, 0.8333, 0.1812], ["C", 0.5, 1.0, 0.1812], ["C", 0.6667, 0.3333, 0.1812], ["C", 0.8333, 0.6667, 0.1812], ["C", 0.8333, 0.1667, 0.1812], ["Si", 1.0, 0.5, 0.2232], ["Si", 0.1667, 0.8333, 0.2232], ["Si", 0.0, 0.0, 0.2232], ["Si", 0.1667, 0.3333, 0.2232], ["Si", 0.3333, 0.6667, 0.2232], ["Si", 0.3333, 0.1667, 0.2232], ["Si", 0.5, 0.5, 0.2232], ["Si", 0.6667, 0.8333, 0.2232], ["Si", 0.5, 1.0, 0.2232], ["Si", 0.6667, 0.3333, 0.2232], ["Si", 0.8333, 0.6667, 0.2232], ["Si", 0.8333, 0.1667, 0.2232], ["C", 0.1667, 0.6667, 0.2372], ["C", 0.3333, 0.0, 0.2372], ["C", 0.1667, 0.1667, 0.2372], ["C", 0.3333, 0.5, 0.2372], ["C", 0.5, 0.8333, 0.2372], ["C", 0.5, 0.3333, 0.2372], ["C", 0.6667, 0.6667, 0.2372], ["C", 0.8333, 0.0, 0.2372], ["C", 0.6667, 0.1667, 0.2372], ["C", 0.8333, 0.5, 0.2372], ["C", 0.0, 0.8333, 0.2372], ["C", 0.0, 0.3333, 0.2372], ["H", 0.1667, 0.6667, 0.2609], ["H", 0.3333, 0.0, 0.2609], ["H", 0.1667, 0.1667, 0.2609], ["H", 0.3333, 0.5, 0.2609], ["H", 0.5, 0.8333, 0.2609], ["H", 0.5, 0.3333, 0.2609], ["H", 0.6667, 0.6667, 0.2609], ["H", 0.8333, 0.0, 0.2609], ["H", 0.6667, 0.1667, 0.2609], ["H", 0.8333, 0.5, 0.2609], ["H", 0.0, 0.8333, 0.2609], ["H", 0.0, 0.3333, 0.2609], ["O", 0.7116, 0.4189, 0.6965], ["O", 0.5809, 0.3352, 0.8807], ["Sr", 0.9697, 0.6191, 0.8042], ["Zr", 0.5135, 0.3424, 0.6725], ["O", 0.0257, 0.4012, 0.7866], ["Zr", 0.6023, 0.7716, 0.8702], ["O", 0.4785, 0.4843, 0.9614], ["O", 0.4283, 0.6574, 0.905], ["O", 0.7588, 0.3878, 0.7779], ["O", 0.6894, 0.5085, 0.8251], ["O", 0.3255, 0.1401, 0.7657], ["O", 0.7647, 0.6591, 0.7725], ["O", 0.9986, 0.5705, 0.7387], ["O", 0.6583, 0.3262, 0.6424], ["Zr", 0.6104, 0.9528, 0.6742], ["O", 0.162, 0.3354, 0.964], ["O", 0.671, 0.8435, 0.6418], ["O", 0.9819, 0.3228, 0.6947], ["O", 0.5856, 0.7941, 0.7814], ["O", 0.206, 0.3581, 0.7549], ["Zr", 0.5599, 0.3467, 0.7948], ["Sr", 0.1309, 0.8681, 0.9433], ["O", 0.0871, 0.4435, 0.908], ["Zr", 0.2162, 0.7472, 0.7251], ["Zr", 0.8702, 0.3891, 0.9358], ["O", 0.2768, 0.88, 0.8204], ["O", 0.67, 0.142, 0.6918], ["O", 0.1568, 0.8684, 0.7036], ["Sr", 0.2459, 0.6867, 0.8645], ["O", 0.9557, 0.5314, 0.8564], ["Zr", 0.4409, 0.8541, 0.7995], ["O", 0.3024, 0.1142, 0.9645], ["O", 0.5709, 0.7432, 0.6913], ["O", 0.8418, 0.2015, 0.9628], ["O", 0.8201, 0.6722, 0.6437], ["Zr", 0.2244, 0.429, 0.8019], ["Zr", 0.3166, 0.272, 0.7338], ["O", 0.4096, 0.8855, 0.6969], ["O", 0.0316, 0.8983, 0.8127], ["O", 0.4401, 0.1949, 0.8251], ["Zr", 0.3059, 0.9779, 0.673], ["O", 0.7262, 0.681, 0.8842], ["Sr", 0.3655, 0.3463, 0.8584], ["Sr", 0.4733, 0.2771, 0.932], ["O", 0.8801, 0.0726, 0.7934], ["O", 0.4402, 0.4504, 0.7955], ["Zr", 0.0159, 0.1658, 0.6749], ["O", 0.415, 0.4257, 0.6996], ["Zr", 0.0368, 0.3876, 0.7395], ["Zr", 0.7613, 0.5156, 0.8719], ["Zr", 0.9698, 0.3296, 0.8677], ["O", 0.305, 0.3363, 0.9088], ["Zr", 0.4722, 0.844, 0.9318], ["Zr", 0.2679, 0.469, 0.9303], ["Sr", 0.5351, 0.1094, 0.7374], ["O", 0.5519, 0.3798, 0.7471], ["Zr", 0.8224, 0.3366, 0.6723], ["O", 0.8043, 0.7098, 0.7124], ["Sr", 0.802, 0.9054, 0.7487], ["O", 0.6563, 0.842, 0.961], ["O", 0.0223, 0.5168, 0.9651], ["O", 0.4858, 0.6015, 0.8439], ["O", 0.5049, 0.8649, 0.8437], ["O", 0.3292, 0.8563, 0.7591], ["O", 0.1727, 0.846, 0.6426], ["O", 0.1605, 0.321, 0.6455], ["O", 0.2932, 0.635, 0.8013], ["O", 0.2395, 0.5745, 0.7114], ["Sr", 0.5842, 0.1072, 0.8655], ["O", 0.6886, 0.3487, 0.9629], ["O", 0.3254, 0.8678, 0.9093], ["O", 0.9645, 0.1289, 0.8681], ["O", 0.8328, 0.5295, 0.914], ["O", 0.3518, 0.168, 0.6444], ["O", 0.8468, 0.2125, 0.7461], ["O", 0.4868, 0.9884, 0.9637], ["O", 0.337, 0.6675, 0.9623], ["O", 0.8272, 0.1644, 0.6445], ["O", 0.8221, 0.9861, 0.6921], ["O", 0.402, 0.1706, 0.7003], ["Zr", 0.7924, 0.7928, 0.6738], ["Zr", 0.954, 0.0258, 0.8289], ["O", 0.8083, 0.2426, 0.836], ["O", 0.7538, 0.8336, 0.835], ["O", 0.4889, 0.992, 0.6429], ["O", 0.9953, 0.9877, 0.9619], ["Zr", 0.8058, 0.2173, 0.7915], ["Sr", 0.883, 0.071, 0.9253], ["Sr", 0.6963, 0.6569, 0.9367], ["O", 0.983, 0.9905, 0.6457], ["O", 0.1735, 0.1841, 0.8192], ["O", 0.6396, 0.9318, 0.9016], ["O", 0.1352, 0.1653, 0.7077], ["Zr", 0.7669, 0.5347, 0.7386], ["O", 0.3413, 0.6633, 0.6441], ["O", 0.4926, 0.4932, 0.6449], ["O", 0.8097, 0.2505, 0.9003], ["Zr", 0.3783, 0.5785, 0.6801], ["Zr", 0.2474, 0.0413, 0.8054], ["Zr", 0.6221, 0.6615, 0.8071], ["O", 0.9712, 0.4803, 0.6439], ["O", 0.5866, 0.0781, 0.7891], ["O", 0.1639, 0.421, 0.8449], ["O", 0.8866, 0.6892, 0.9655]]}, "definitions": "The barrier for holes is the channel's valence edge less the insulator's, and that for electrons is the insulator's conduction edge less the channel's. By our own rule, the glass's valence edge passes over one filled level for every 20 anions, which in oxides usually puts it 0.2 to 0.7 eV under the highest, and with nitrogen can put it further. Its conduction edge passes over up to as many empty levels that are spread over fewer than ten atoms.", "run_times": ["r²SCAN and HSE06 on the channel's crystal (8 atoms): 8 s on 16 vCPUs (Intel Xeon).", "melt, quench and vibrations of the glass with PET-MAD, 6 runs (100 atoms): 2,258 to 2,387 s each on 4 vCPUs (AMD EPYC).", "r²SCAN relaxation of the glass in the DFT code, 6 runs (100 atoms): 114 to 453 s each on 16 vCPUs (AMD EPYC, Intel Xeon).", "levels of the glass in the DFT code, once with HSE06 and twice with dielectric-dependent PBE0, 6 runs (100 atoms): 224 to 895 s each on 16 vCPUs (AMD EPYC, Intel Xeon).", "melt and quench of the insulator on the channel with PET-MAD, 10 runs (272 atoms): 865 to 20,184 s each on 16 vCPUs (AMD EPYC, Intel Xeon).", "r²SCAN relaxation of the stack in the DFT code, 10 runs (368 atoms): 160 to 778 s each on 16 vCPUs (AMD EPYC, Intel Xeon)."]}